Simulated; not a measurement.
{"property": "capture of carriers at a defect's level", "host": "diamond", "formula": "C", "space_group": "Fd-3m", "defect": "O on a site of C next to S on a site of C", "symbol": "O_C–S_C", "level": "(+1/0)", "method": "Every value is calculated by DFT, and not measured, in our plane-wave PAW DFT code. Each is under its method's name: the screened hybrid HSE06; DD-r²SCAN, which is r²SCAN with a share of 1/ε∞ = 0.173 of unscreened exact exchange; the middle-range hybrid HISS; or plain r²SCAN, whose gap is too narrow. The cell has 216 sites, on r²SCAN's lattice, with a shifted 2×2×2 k-mesh and smooth cutoffs centred on 510 eV (HSE06 and HISS) and 540 eV (DD-r²SCAN and r²SCAN). Each charge's start came from a search of many sites, shapes and spins in r²SCAN and HSE06, on an earlier build. HSE06 relaxed those starts. To find two states that a downhill path joins, one charge's structure is then given the other charge and relaxed. Each method relaxed both states at those spins, and followed each along the line through the minima, with closed shells kept unpolarised. Lower electronic states were searched for at both minima's structures, and not at the other points. The points take a looser SCF tolerance than the default, which moved a test's energy by under 0.2 meV. Where the carrier leaves its orbital on the defect, the difference of the two curves is extended as a straight line. Levels have Kumagai and Oba's correction (Phys. Rev. B 89, 195205), and count from that method's own band edges. Cross-sections follow Alkauskas, Yan and Van de Walle (Phys. Rev. B 90, 075202), on each method's anharmonic curves. All take HSE06's electron–phonon coupling with the bands within 26 meV of the edge, uncorrected for the cell's charge, and a point charge's Sommerfeld factor at HSE06's harmonic mean mass. That analysis is by our own code. There is no spin–orbit coupling, dispersion term, vibrational entropy or narrowing of the gap by vibrations.", "lab_check": {"result": "This kind missed most of the marks that were set before it was compared with measurements. Only its levels passed. The figures are HSE06's, mostly for Si, Ge and GaN, and no gate oxide or silicon nitride was checked.", "levels": "Passed in HSE06 and DD-r²SCAN, and missed in the other two. 55 of 57 were found, and missed by 0.13 eV on average (10% of the gap), and by up to 0.67. DD-r²SCAN's missed by 0.13, HISS's by 0.18 and r²SCAN's by 0.28. Differences within a host missed by 0.14 eV, which is 90% of their mean size, though those over 0.2 eV had the right sign in 93% of pairs. The only three in oxides (Ga₂O₃ and ZnO) were all about 0.4 eV too shallow (34 to 71% of their depth). HSE06's gaps of GaN and AlN are 8% too narrow, and the other hybrids' 5 to 16% too wide. Oxides' gaps may be further off.", "relaxation_energies": "Missed. 20 were too large by 0.17 eV on average (53% of the measured mean), as an offset and not a factor, and the other hybrids' were larger still. In GaN about 0.07 eV of that comes from how the measured ones are defined. Changes within a host were good to 28%, and those over 0.1 eV had the right sign in 96% of pairs. Ten phonon energies were 37% too low, largely as they leave out the ions beyond the cell.", "light": "Missed. All 16 energies were too low, by 0.45 eV on average (17%; DD-r²SCAN's missed by 12% and HISS's by 11%) and by up to 1.3 in ZnO, though changes over 0.2 eV within a host all had the right sign. Ten widths in GaN were within 11% on average, but their order was unreliable.", "cross_sections": "Missed badly. 30 of 44 got a value. The 16 that release under three times their relaxation energy were off by a median factor of 10, and by up to 10⁵. The other 14 were off by a median factor of about 6,000, and by up to 10¹⁰ or more, nearly all too low, as were all 7 at attractive centres.", "barriers": "Missed. The cross-sections' own had a value for only 11, which missed by 0.02 eV on average, or as much as their size. Of the 16 classical barriers on the curves, 8 were under 0.1 eV, and the rest were 0.12 to 2.3 eV. So a high barrier or a small cross-section here doesn't show that the real capture is slow."}, "known_error": "A random sample, of 69 levels of 25 defects, was repeated in HSE06 in a cell about twice as large, at one k-point. In gaps over 2 eV the levels moved by 0.3% of the gap on average, the relaxation energies by 1.5% of their mean and the barriers by 5% of theirs. In narrower gaps those were 1.3%, 7% and 27%, the last mostly in a few cases. Cross-sections typically moved under twofold, but at worst by over 10⁵ (in Ge). By the later, fuller set of those repeats, about one in nine distances between the minima, and one in seven Huang–Rhys factors, moved by 10% or more. Searching 26 crossings in all coordinates changed their barriers by about 20% of their mean, and lowered 5 by over 0.1 eV. In a small cell, VASP's HSE06 repeated 172 sums of the two relaxation energies to 0.3% of their mean in the wider gaps, and to 0.5% in the narrower. In one more it ended in another electronic state, and was 55% higher. A barrier that rests on an extended curve is rough. Searching 61 defects again, with three times the random moves, found a lower state at 7 of their 183 stable charges (4%).", "definitions": "Q is the mass-weighted distance along the straight line from the higher charge's minimum (x = 0) to the lower's (x = 1). A charge's relaxation energy is its energy at the other's structure above its own minimum. Its phonon energy is from the cell's curvature along Q about that minimum, and its Huang–Rhys factor counts the phonons in its relaxation. A barrier on the curves is the least classical energy at which the two states meet, with the carrier at its band's edge. Tunnelling or a crossing off the line can make a real activation energy far lower, and a repulsive centre's field adds to it. Marcus's is (released − λ)²/4λ, for the mean relaxation energy λ, where the two are within twofold. A capture is inverted if it releases more than the final charge's relaxation energy. Light's energies are vertical ones, between the level and that band's edge. They're given where they lie in the gap and both charges keep the carrier on the defect, and don't show that it glows. A width is at half height, for a Gaussian. It takes one vibration along the line for all those in the cell, and so is narrower than they would give wherever soft and stiff ones both take part. A cross-section is for direct capture by many phonons alone, into one final structure, and is the coefficient over √(3kT/m), with the density-of-states mass. It leaves out capture through excited or hydrogen-like states, other vibrations, Auger capture and light, so a real one can be far larger. The carrier is taken to be in its band, though many oxides trap holes by themselves. A host's atom between the sites, with an empty site beside it, has sometimes just swung aside by about 1 Å, with its bonds whole. A small v is a vacancy.", "notes_with_values_in_HSE06_unless_they_name_another_method": ["Some of these results are doubtful; see the notes after them."], "band_gap_eV": {"HSE06": 5.3, "DD-r²SCAN": 5.59, "HISS": 6.02, "r²SCAN": 4.36}, "level_above_valence_band_eV": {"HSE06": 0.75, "DD-r²SCAN": 0.94, "HISS": 1.11, "r²SCAN": 0.36}, "distance_between_the_minima_u½Å": {"HSE06": 1.19, "DD-r²SCAN": 1.27, "HISS": 1.42, "r²SCAN": 1.11}, "longest_move_of_an_atom_Å": {"HSE06": 0.16, "DD-r²SCAN": 0.17, "HISS": 0.19, "r²SCAN": 0.15}, "states": [{"charge": 1, "net_spin_μB": 1, "structure_in_HSE06": "One O lies 0.81 Å from a 4-fold site of C, with 2 C at 1.27 to 1.34 Å. One S lies 0.39 Å from a 4-fold site of C, with 4 C at 1.79 to 1.91 Å and 1 O at 2.34 Å. A 4-fold site of C is empty, 1.35 Å from the O and 1.16 Å from the S. Those two atoms are 2.34 Å apart. Of the host's other atoms, these have drawn apart: C–C from 1.54 to 2.28 Å.", "relaxation_energy_eV": {"HSE06": 0.45, "DD-r²SCAN": 0.5, "HISS": 0.62, "r²SCAN": 0.36}, "phonon_energy_meV": {"HSE06": 53, "DD-r²SCAN": 52, "HISS": 52, "r²SCAN": 52}, "Huang_Rhys_factor": {"HSE06": 8.6, "DD-r²SCAN": 9.7, "HISS": 12.0, "r²SCAN": 6.9}}, {"charge": 0, "net_spin_μB": 0, "structure_in_HSE06": "One O lies 0.80 Å from a 4-fold site of C, with 2 C at 1.26 to 1.32 Å. One S lies 0.54 Å from a 4-fold site of C, with 6 C at 1.85 to 2.12 Å and 1 O at 2.27 Å. A 4-fold site of C is empty, 1.42 Å from the O and 1.00 Å from the S. Those two atoms are 2.27 Å apart. Of the host's other atoms, these have drawn apart: C–C from 1.54 to 2.30 Å.", "relaxation_energy_eV": {"HSE06": 0.55, "DD-r²SCAN": 0.63, "HISS": 0.78, "r²SCAN": 0.47}, "phonon_energy_meV": {"HSE06": 61, "DD-r²SCAN": 61, "HISS": 62, "r²SCAN": 60}, "Huang_Rhys_factor": {"HSE06": 9.1, "DD-r²SCAN": 10.0, "HISS": 13.0, "r²SCAN": 7.9}}], "electron_capture": {"reaction": "O_C–S_C(+1) + e⁻ → O_C–S_C(0)", "centre": "attractive", "energy_released_eV": {"HSE06": 4.55, "DD-r²SCAN": 4.65, "HISS": 4.91, "r²SCAN": 3.99}, "barrier_rests_on_an_extended_curve_in": "r²SCAN", "barrier_on_the_curves_eV": {"HSE06": "over 2.5", "DD-r²SCAN": "over 2.5", "HISS": "over 2.5", "r²SCAN": "over 2.5"}, "Marcus's_barrier_eV": {"HSE06": "over 2.5", "DD-r²SCAN": "over 2.5", "HISS": "over 2.5", "r²SCAN": "over 2.5"}, "emitted_light_eV": {"HSE06": 3.99, "DD-r²SCAN": 4.02, "HISS": 4.13, "r²SCAN": 3.53}, "its_width_at_0_K_eV": {"HSE06": 0.41, "DD-r²SCAN": 0.44, "HISS": 0.49, "r²SCAN": 0.38}, "absorbed_light_that_frees_the_carrier_eV": {"HSE06": 5.0, "DD-r²SCAN": 5.15, "HISS": 5.54, "r²SCAN": 4.35}, "doubts_on_the_cross_section": "In HSE06 the capture releases over three times its relaxation energy, where one vibration gives far too little, and other routes usually take over. An attractive centre often captures much faster through its hydrogen-like states.", "direct_multiphonon_cross_section_at_300_K_cm²": {"HSE06": "under 1e-24", "DD-r²SCAN": "under 1e-24", "HISS": "under 1e-24", "r²SCAN": "under 1e-24"}, "in_HSE06": {"coupling_eV_per_u½Å": 0.043, "coupling_taken_at": "O_C–S_C(0)", "Sommerfeld_factor_at_300_K": 17.0}}, "hole_capture": {"reaction": "O_C–S_C(0) + h⁺ → O_C–S_C(+1)", "centre": "neutral", "energy_released_eV": {"HSE06": 0.75, "DD-r²SCAN": 0.94, "HISS": 1.11, "r²SCAN": 0.36}, "barrier_rests_on_an_extended_curve_in": "HSE06, DD-r²SCAN and HISS", "barrier_on_the_curves_eV": {"HSE06": 0.08, "r²SCAN": 0.0}, "Marcus's_barrier_eV": {"HSE06": 0.03, "DD-r²SCAN": 0.06, "HISS": 0.06, "r²SCAN": 0.0}, "emitted_light_eV": {"HSE06": 0.3, "DD-r²SCAN": 0.43, "HISS": 0.48}, "its_width_at_0_K_eV": {"DD-r²SCAN": 0.33, "HISS": 0.37}, "absorbed_light_that_frees_the_carrier_eV": {"HSE06": 1.31, "DD-r²SCAN": 1.56, "HISS": 1.89, "r²SCAN": 0.83}, "direct_multiphonon_cross_section_at_300_K_cm²": {"HSE06": 1.8e-14, "DD-r²SCAN": 5.1e-15, "HISS": 3.2e-15, "r²SCAN": 6.5e-14}, "its_range_among_the_hybrids_in_decades": 0.8, "in_HSE06": {"coupling_eV_per_u½Å": 0.15, "coupling_taken_at": "O_C–S_C(+1)", "Sommerfeld_factor_at_300_K": 1.0, "coefficient_at_300_K_cm³_per_s": 2.7e-07, "cross_section_cm²": {"150 K": 2.1e-14, "450 K": 1.8e-14}, "its_activation_energy_near_300_K_eV": 0.0}}, "agreement_between_methods": {"the_level_lies": {"in the gap's lower half": "HSE06, DD-r²SCAN, HISS and r²SCAN"}, "the_lower_barrier_on_the_curves_is": {"the hole's": "HSE06, DD-r²SCAN, HISS and r²SCAN"}, "the_electron's_capture_is": {"inverted": "HSE06, DD-r²SCAN, HISS and r²SCAN"}, "the_hole's_capture_is": {"inverted": "HSE06, DD-r²SCAN, HISS and r²SCAN"}, "range_of_λ_among_the_hybrids_as_percent_of_its_mean": 34}, "atoms_in_HSE06": {"orbital_that_takes_the_carrier": "By Löwdin's projections at x = 0.5 and one k-point, which can make like atoms differ, it has 24% on C4 (mostly p), 24% on C3 (mostly p), 7% on C5 (mostly p) and 7% on C6 (mostly p), and 8% on the half of the atoms that is furthest from the defect.", "bonds_and_near_distances_that_change_most_Å_from_+1_to_0": ["C4–S1 2.352 → 2.121", "C3–S1 2.352 → 2.121", "C5–S1 1.792 → 1.861", "C6–S1 1.792 → 1.861", "C9–C4 1.545 → 1.600", "C8–C3 1.545 → 1.600"], "columns": "atom | place at x = 0, in Å from the defect's middle | move to x = 1, in Å | moments at x = 0 and 1, in μB", "nearest_atoms": ["O1 | 0.85 -0.19 0.85 | 0.05 0.02 0.05 | 0.05 0.00", "S1 | -0.74 0.46 -0.74 | 0.07 -0.13 0.07 | 0.03 0.00", "C1 | 0.55 1.01 0.55 | 0.00 -0.01 0.00 | -0.05 0.00", "C2 | 1.77 -0.48 1.77 | 0.03 0.01 0.03 | 0.00 0.00", "C3 | 0.85 -1.23 -1.10 | -0.07 0.09 -0.01 | 0.28 0.00", "C4 | -1.10 -1.23 0.85 | -0.01 0.09 -0.07 | 0.28 0.00", "C5 | -0.02 1.57 -1.94 | -0.01 -0.03 0.02 | 0.04 0.00", "C6 | -1.94 1.57 -0.02 | 0.02 -0.03 -0.01 | 0.04 0.00", "C7 | -1.91 -0.34 -1.91 | 0.02 -0.02 0.02 | -0.04 0.00", "C8 | 1.69 -2.07 -0.11 | -0.02 0.03 -0.01 | 0.01 0.00", "C9 | -0.11 -2.07 1.69 | -0.01 0.03 -0.02 | 0.01 0.00"]}, "curves_in_HSE06": {"columns": "x | Q in u½Å | the cell's energy in eV above its own minimum, of O_C–S_C(+1) | of O_C–S_C(0). Brackets mark a point that the curve leaves out, as one charge's electrons are changing their state there or before it, and a dash one that wasn't obtained.", "points": ["-2.29 | -2.74 | 2.609 | 5.072", "-1.70 | -2.03 | 1.407 | 3.497", "-1.12 | -1.34 | 0.604 | 2.241", "-0.55 | -0.65 | 0.143 | 1.254", "0.00 | 0.00 | 0.000 | 0.554", "0.25 | 0.30 | 0.029 | 0.321", "0.50 | 0.60 | 0.116 | 0.147", "0.75 | 0.89 | 0.259 | 0.038", "1.00 | 1.19 | 0.454 | 0.000", "1.48 | 1.77 | (0.973) | 0.159", "1.93 | 2.30 | (1.634) | 0.628", "2.35 | 2.81 | (2.504) | 1.431", "2.77 | 3.30 | (3.704) | 2.635"]}, "host_crystal": {"primitive_cell_Å": ["0.0000 1.7799 -1.7799", "-1.7799 -1.7799 0.0000", "0.0000 1.7799 1.7799"], "supercell_matrix": [[-3, 0, 3], [-3, 0, -3], [-3, -6, -3]], "nearest_image_Å": 10.7, "means_over_directions_in_r²SCAN": {"optical_permittivity": 5.78, "static_permittivity": 5.78}, "masses_of_one_band_and_valley_in_HSE06": {"electron": {"density_of_states": 0.48, "harmonic_mean": 0.37}, "hole": {"density_of_states": 0.61, "harmonic_mean": 0.33}}}, "notes_on_the_results": {"notes_with_values_in_HSE06_unless_they_name_another_method": ["This O_C–S_C(+1) lies 1.12 eV above the lowest that was found at that charge, and so is metastable. The level between the two charges' lowest states is at 1.87 eV from the valence band's edge.", "At the other charge's structure O_C–S_C(0) has a lower electronic state than the one whose values are given: by 0.06 eV in HISS (net spin 0 μB).", "At the charge +1 the O has left its site for the middle of a C–C bond, and the other guest has moved towards the emptied site, so the pair's name fits poorly.", "At the charge 0 the O has left its site for the middle of a C–C bond, and the other guest has moved towards the emptied site, so the pair's name fits poorly."]}, "run_times": ["HSE06 relaxation and search for lower electronic states in our DFT code, 4 runs (216 atoms): 28 to 54 s each on one H100.", "HSE06 in our DFT code: both charges' relaxations, the points of both curves, and the searches for lower electronic states (216 atoms): 299 s on one H100.", "HSE06 relaxation of the perfect supercell, and band edges in the primitive cell, in our DFT code (216 atoms): 13 s on one H100.", "HSE06 electron–phonon couplings with the band edges in our DFT code (216 atoms): 156 s on one H100.", "DD-r²SCAN in our DFT code: both charges' relaxations, the points of both curves, and the searches for lower electronic states (216 atoms): 403 s on one H100.", "DD-r²SCAN relaxation of the perfect supercell, and band edges in the primitive cell, in our DFT code (216 atoms): 15 s on one H100.", "HISS in our DFT code: both charges' relaxations, the points of both curves, and the searches for lower electronic states (216 atoms): 342 s on one H100.", "HISS relaxation of the perfect supercell, and band edges in the primitive cell, in our DFT code (216 atoms): 24 s on one H100.", "r²SCAN in our DFT code: both charges' relaxations, the points of both curves, and the searches for lower electronic states (216 atoms): 1,422 s on 32 vCPUs (Intel Xeon 6975P-C).", "r²SCAN relaxation of the perfect supercell, and band edges in the primitive cell, in our DFT code (216 atoms): 38 s on 32 vCPUs (Intel Xeon)."]}